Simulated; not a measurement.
{"formula": "Ba2EuNbO6", "space_group": "Fm-3m", "property": "magnetic ground state among collinear orders", "method": {"name": "r²SCAN", "program": "dft", "known_error": "On compounds whose moments are Eu's in our tests, it told rightly whether a magnet has a net moment or is an antiferromagnet in 40 of 65, gave a net moment to 25 of the 51 antiferromagnets, and gave moments to all 6 that have no magnetic order. Its competing phases and elements may have used any of our builds. Put on one zero, their energies agreed within 0.13 meV per atom in nine of ten, but about one magnetic run in fifty ended in another state."}, "notes": ["The moments are spins alone, and a site's is that within a sphere whose radius is about 0.4 of its atom's shortest bond.", "A real form can lie above another if it is made at high pressure or temperature. DFT can also misrank two forms, as r²SCAN puts rutile above anatase, and hcp Co above bcc.", "r²SCAN puts Eu's filled 4f levels too high, which narrows the gap of a compound of divalent Eu or closes it, and its volume can be 5% too small. It also binds trivalent Eu too weakly, by about 0.6 eV for each Eu atom beyond its usual error, in our test against measurement.", "Beside the open 4f shell of trivalent Ce, Eu or Yb, the gap in r²SCAN usually opens at the 4f levels, and was 4 to 8 times too narrow in our tests on five oxides."], "caution": "Some of these results are doubtful; see the notes after them.", "structure": {"cell": {"a": 8.538}, "sites": [["Ba", "8c", 0.25, 0.25, 0.25], ["Eu", "4a", 0, 0, 0], ["Nb", "4b", 0.5, 0.5, 0.5], ["O", "24e", 0.2665, 0, 0]], "relaxed_in": "r²SCAN", "starting_structure": "a calculated one from the Materials Project"}, "values": {"magnetic_order": "ferromagnetic", "kind_of_order_is_decided_in_this_method": false, "net_moment_μB_per_formula_unit": 6.0, "magnetisation_T": 0.45, "site_moments_μB": {"Eu": 5.9}, "list_of_orders_from_another_structure_or_filling": [{"order": "parallel spins", "energy_meV_per_magnetic_atom": 0}, {"order": "spins opposed in 2/3 of the Eu–Eu pairs at 6.02 Å", "energy_meV_per_magnetic_atom": 0.4}, {"order": "spins opposed in 1/3 of the Eu–Eu pairs at 6.02 Å", "energy_meV_per_magnetic_atom": 1.3}, {"order": "spins opposed in all of the Eu–Eu pairs at 6.02 Å", "energy_meV_per_magnetic_atom": 1.7}]}, "ground_state": {"method": "r²SCAN", "program": "dft", "energy_above_hull_meV_per_atom": 7}, "notes_on_the_results": {"notes": ["By their coarse meshes of k-points, the list's energies can be several meV off.", "The runs in the list of orders had another structure, spin state or filling of the orbitals than the ground state, so their energies don't measure the coupling of its spins.", "The crystal lies 7 meV per atom above another structure of this formula, one from the Materials Project in space group I4/m.", "Its Eu has a moment of about 6 μB, which marks it as trivalent, or nearly so. The real trivalent ion has no moment in its ground state, since its orbital moment, which is left out here, cancels its spin. r²SCAN also puts its one empty majority-spin 4f level at or just above the Fermi level, which closes any real gap or makes it far too narrow.", "The magnetic order is undecided, since the lowest states are too close to rank with confidence. One of them has opposed spins and no net moment, and the values are for another.", "This is the lowest state found from 11 collinear starts. The list's distances and energies, per Eu, are from rougher runs with fewer k-points, on one structure close to the final one. With the two compared states relaxed and with the full k-points, the best other state lies 0.4 meV per Eu higher. The gap depends on the order: in r²SCAN and on the same k-points, another state, with opposed spins and no net moment, has a gap that is 0.06 eV wider. In the rougher runs, an opposed order at +1.7 meV per Eu has a gap in r²SCAN that is 0.27 eV wider than parallel spins'.", "Parallel spins gain 277 meV per Eu on leaving the crystal's symmetry, under which the electrons share a degenerate level's orbitals equally. That comes from filling some of those orbitals rather than others, together with the distortion, and mostly from the filling if the atoms hardly move.", "Spin–orbit coupling, which the search of orders leaves out, splits an f shell's levels by itself, so the real crystal may gain nothing by distorting.", "A distortion to a lower symmetry strains the crystal by up to 0.5% and shifts atoms by up to 0.01 Å, which is averaged out in the structure that is given."]}}